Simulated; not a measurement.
{"formula": "MgMoTeO6", "space_group": "P2_12_12", "property": "lattice thermal conductivity", "of": {"temperature_K": 300}, "method": {"name": "the phonons' Boltzmann equation with three-phonon, four-phonon and isotope scattering, and wave-like tunnelling between branches, on forces from r²SCAN+rVV10", "program": "The DFT code, phono3py 4.13 and FourPhonon 1.3, with our own scripts for the force constants and the isotopes' scattering", "known_error": "In our test of r²SCAN+rVV10 near 300 K on 14 crystals of layers or chains, and none of molecules, it was typically a factor of 1.4 from the measured value, and mostly too high. Our tests used an earlier version of our scripts."}, "notes": ["The conductivity is a mean over directions, for the perfect lattice as it is at 0 K, whether or not that survives to this temperature.", "The force constants were fitted to the forces in 78 randomly displaced supercells, with Born charges found by perturbation theory with r²SCAN.", "Across weak bonds the value is the least sure: in three layered crystals, other random supercells moved it by 11 to 24%, and the ratio of the best direction to the worst by up to 37%.", "The strongest bonds set the cubic forces' share, which says little of a loosely held atom.", "The carriers' medians are weighted by the heat that each mode carries, and that of the free path needn't be the product of the other two. These medians follow whichever modes still carry the heat, so more scattering can raise them.", "The carriers' speed along a direction is only its part that way, and the figures that name no direction are of the mean.", "Branches are counted from the lowest at each wavevector.", "The phonons' mesh has 405 wavevectors, and a listed mode's share of the heat is that of all its equivalent wavevectors together. The modes nearest Γ also stand for the longer waves that the mesh misses, so their shares, and those of the lowest frequencies, depend on the mesh.", "Tunnelling between branches is in the conductivity, and is left out of the shares of the heat and of the medians.", "The grains' walls are taken to scatter every phonon. The values by axis within one grain have the bulk crystal's tunnelling.", "An element's sites are numbered in the order in which the structure lists them.", "Wavevectors q are in the reciprocal axes of the conventional cell.", "The values leave out spin–orbit coupling.", "The remaining notes are on the crystal's structure and ground state.", "In a wide-gap oxide of Ti, V, Nb, Ta, Mo or W, the gap in r²SCAN+rVV10 is typically 0 to 15% below the measured edge of absorption, by our tests."], "structure": {"cell": {"a": 5.02, "b": 5.255, "c": 8.816}, "sites": [["Mg", "2a", 0, 0, 0.0317], ["Mo", "2b", 0, 0.5, 0.6889], ["Te", "2b", 0, 0.5, 0.2465], ["O", "4c", 0.1492, 0.2831, 0.5721], ["O", "4c", 0.2233, 0.671, 0.1065], ["O", "4c", 0.2346, 0.1733, 0.2068]], "relaxed_in": "r²SCAN+rVV10", "starting_structure": "a measured one from the Crystallography Open Database"}, "values": {"conductivity_W_per_m_K": 3.1, "conductivity_by_axis_W_per_m_K": {"a": 3.8, "b": 4.2, "c": 1.4}, "isotopically_pure_conductivity_W_per_m_K": 3.1, "conductivity_in_100_nm_grains_W_per_m_K": 2.5, "conductivity_by_axis_within_one_100_nm_grain_W_per_m_K": {"a": 3.0, "b": 3.4, "c": 1.0}, "frequency_below_which_heat_is_carried_in_100_nm_grains_cm-1": {"50%": 65, "90%": 251}, "percent_of_heat_by_the_lowest_three_branches_in_100_nm_grains": 60, "lattice_thermal_diffusivity_mm2_per_s": 1.3, "isochoric_heat_capacity_MJ_per_m3_K": 2.4, "heat_carriers": {"median_free_path_nm": null, "median_speed_km_per_s": 2.4, "median_lifetime_ps": null, "percent_of_heat_capacity_that_carries_half_the_heat": null}, "heat_carriers_along_the_best_direction": {"median_speed_km_per_s": 1.8, "median_lifetime_ps": null, "percent_of_heat_capacity_that_carries_half_the_heat": null}, "heat_carriers_along_the_worst_direction": {"median_speed_km_per_s": 1.5, "median_lifetime_ps": null, "percent_of_heat_capacity_that_carries_half_the_heat": null}, "frequency_below_which_heat_is_carried_cm-1": {"50%": 55, "90%": 192}, "percent_of_heat_by_frequency_cm-1": {"0 to 50": 46, "50 to 100": 31, "100 to 150": 10, "150 to 200": 3, "200 to 250": 2, "250 to 300": 2, "300 to 350": 2, "over 350": 4}, "percent_of_heat_by_branch": {"1": 25, "2": 23, "3": 20, "4": 7, "5": 3, "6": 3, "7 to 54": 20}, "modes_that_carry_the_most_heat": [{"branch": 3, "at": "q = (0, 1/9, 0)", "equivalent_wavevectors": 2, "frequency_cm-1": 40, "speed_km_per_s": 5.1, "lifetime_ps": null, "percent_of_heat": null}, {"branch": 3, "at": "q = (1/9, 0, 0)", "equivalent_wavevectors": 2, "frequency_cm-1": 42, "speed_km_per_s": 5.2, "lifetime_ps": null, "percent_of_heat": null}, {"branch": 3, "at": "q = (0, 1/9, 1/5)", "equivalent_wavevectors": 4, "frequency_cm-1": 42, "speed_km_per_s": 4.4, "lifetime_ps": null, "percent_of_heat": null}, {"branch": 2, "at": "q = (1/9, 1/9, 1/5)", "equivalent_wavevectors": 8, "frequency_cm-1": 37, "speed_km_per_s": 2.8, "lifetime_ps": null, "percent_of_heat": null}, {"branch": 1, "at": "q = (1/9, 1/9, 0)", "equivalent_wavevectors": 4, "frequency_cm-1": 25, "speed_km_per_s": 2.8, "lifetime_ps": null, "percent_of_heat": null}, {"branch": 3, "at": "q = (0, 0, 1/5)", "equivalent_wavevectors": 2, "frequency_cm-1": 31, "speed_km_per_s": 3.8, "lifetime_ps": null, "percent_of_heat": null}, {"branch": 2, "at": "q = (0, 1/9, 1/5)", "equivalent_wavevectors": 4, "frequency_cm-1": 31, "speed_km_per_s": 3.0, "lifetime_ps": null, "percent_of_heat": null}, {"branch": 2, "at": "q = (1/9, 0, 0)", "equivalent_wavevectors": 2, "frequency_cm-1": 23, "speed_km_per_s": 3.1, "lifetime_ps": null, "percent_of_heat": null}], "heat_capacity_weighted_anharmonic_linewidth_percent_of_frequency": 2.6, "cubic_forces_at_classical_thermal_displacements_percent_of_harmonic": 14, "four_phonon_percent_of_heat_carrying_phonons_scattering": 12, "tunnelling_percent_of_conductivity": 13}, "ground_state": {"method": "r²SCAN+rVV10", "program": "dft", "energy_above_hull_meV_per_atom": 11, "magnetic_order": "none"}, "notes_on_the_results": {"notes": ["The isotopes' scattering is by Tamura's formula, with each atom's density of modes from our own sum over 18,518 wavevectors, in place of phono3py's widths.", "The value along c is rough, since in the relaxation-time approximation it changes by 21% between a coarser mesh of phonons and this one.", "In a piezoelectric crystal single modes' lifetimes are sensitive to the dynamical quadrupoles, which are left out. So the listed modes have no lifetimes or shares of the heat, and only the speed is given for the carriers.", "The conductivity would be 14% higher without four-phonon scattering, and 1% lower in the relaxation-time approximation.", "Our own correction for the longest sound waves, which phono3py's mesh samples poorly, gives 12% of the conductivity.", "Tunnelling isn't calculated again for the mean values without four-phonon scattering, with one isotope of each element and in grains, but is held at 0.40 W/(m K).", "By the fitted force constants, the lowest optical mode at Γ is 59 cm⁻¹, moving the atoms mostly along b, with 47% of its kinetic energy on Mo, 26% on Te and 26% on O (11% on O1); and the lowest mode of the waves that double the cell, at q = (0, 0, 1/2), is 25 cm⁻¹, moving the atoms mostly along b, with 44% of its kinetic energy on Te, 24% on O (11% on O3 and 10% on O2) and 23% on Mo. Under 40 cm⁻¹ the fit can be off by tens of cm⁻¹, and can hide a weak instability.", "A separate calculation of its harmonic spectrum, by frozen waves, found no imaginary mode at its own wavevectors."]}, "run_times": {"this_property": ["Drawing of randomly displaced supercells: 2 s on 4 vCPUs (AMD EPYC).", "r²SCAN+rVV10 single point, 82 runs: from 8 s (54 atoms, 2×2×2 k-mesh) to 30 s (72 atoms, 2×2×2 k-mesh) on 16 vCPUs, summing to 21 min.", "r²SCAN DFPT permittivity and Born charges with their ground state (18 atoms, 48 k-points, further k-points of its own for the field's response): 19 s on 16 vCPUs (AMD EPYC).", "phono3py and FourPhonon, phonon Boltzmann transport with three-phonon scattering and randomly sampled four-phonon processes, after a fit of force constants to given forces (18 atoms, 405 three-phonon q-points): 3.1 min on 16 vCPUs (AMD EPYC).", "Together these used 6.5 vCPU-hours."]}}